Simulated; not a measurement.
{"formula": "CoRh2GeO6", "space_group": "R3", "property": "band gap and magnetic moments under pressure", "method": {"name": "r²SCAN+U (U = 2.3 eV on Co), from cells of slightly less and more volume with the shape and atoms relaxed, at 0 K", "program": "dft", "known_error": "In our tests of r²SCAN on nine mostly stiff crystals without moments, the gap's dE/d ln V was on average 1.0 eV from the measured one and its dE/dP 7 meV per GPa, though a soft crystal's error per GPa can be many times that, and those tests say nothing of a magnet's slopes."}, "notes": ["The remaining notes are on the crystal's structure and ground state.", "In our tests on oxides, the gap in r²SCAN with a U missed measured ones by 0.5 eV on average, and was about as often too wide as too narrow.", "r²SCAN+U can choose the wrong magnetic order, or give one to a crystal that really has none."], "caution": "The crystal's structure or ground state is in some doubt; see the notes after the results.", "structure": {"cell": {"a": 5.083, "c": 13.714}, "sites": [["Co", "3a", 0, 0, 0], ["Rh", "3a", 0, 0, 0.2037], ["Rh", "3a", 0, 0, 0.7062], ["Ge", "3a", 0, 0, 0.5076], ["O", "9b", 0.0024, 0.7115, 0.6033], ["O", "9b", 0.0066, 0.3606, 0.7788]], "relaxed_in": "r²SCAN+U (U = 2.3 eV on Co)", "starting_structure": "a calculated one from the Alexandria database"}, "values": {"gap_slope_with_pressure_meV_per_GPa": 13.4, "gap_slope_with_log_volume_eV": -3.03, "least_direct_gap_slope_with_log_volume_eV": -2.62, "log_moment_slope_with_log_volume": 0.0, "hydrostatic_bulk_modulus_GPa": 226}, "ground_state": {"method": "r²SCAN+U", "program": "dft", "energy_above_hull_meV_per_atom": 31, "band_gap_eV": 1.61, "magnetic_order": "ferromagnetic", "kind_of_order_is_decided_in_this_method": false}, "notes_on_the_results": {"notes": ["With 2% less and more volume (steps of 0.02 in ln V), and the shape and atoms relaxed, in the same magnetic order, the pressure changes by +4.73 and −4.31 GPa, which is a bulk modulus of 226 GPa. Each 1% of volume changes a by 0.28% and c by 0.44%.", "The r²SCAN+U gap changes by +61 meV when squeezed and by −61 meV when stretched, so dE/d ln V is −3.03 eV and dE/dP is 13.4 meV per GPa.", "The least direct gap changes by +52 meV when squeezed and by −53 meV when stretched, so its dE/d ln V is −2.62 eV and its dE/dP is 11.6 meV per GPa.", "The integral of the spin density's size, which is 0.31 μB per atom, changes by 0.00% when squeezed and by 0.00% when stretched, so d ln m/d ln V is 0.00. The net moment doesn't change.", "The remaining notes are on the crystal's structure and ground state.", "The magnetic order is undecided, since the lowest states are too close to rank with confidence.", "The gap depends on the order: in r²SCAN+U and on the same k-points, another state, with opposed spins and no net moment, has a gap that is 0.05 eV wider."]}, "run_times": {"this_property": ["r²SCAN+U relaxation in a fixed cell, 5 runs (10 atoms, 432 k-points, spin-polarised): from 16 s (1 step) to 30 s (5 steps) on 16 vCPUs (AMD EPYC), summing to 2.0 min.", "r²SCAN+U single point with band energies, 3 runs (10 atoms, 432 k-points, bands at 43 k-points, spin-polarised): 14 to 17 s each on 16 vCPUs (AMD EPYC), summing to 46 s.", "Together these used 44 vCPU-minutes."]}}